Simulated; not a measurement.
{"formula": "Ni2Co3O8", "space_group": "C2/m", "property": "relaxed structure and formation energy", "method": {"name": "r²SCAN", "program": "dft", "known_error": "On oxides and halides in our tests, it missed measured formation enthalpies by 0.07 eV per atom and volumes by 1% on average. Its competing phases and elements may have used any of our builds. Put on one zero, their energies agreed within 0.13 meV per atom in nine of ten, but about one magnetic run in fifty ended in another state."}, "notes": ["A learned potential took the relaxation's first steps, and DFT finished it. No distortion of lower symmetry was looked for, except any that an order of spins or orbitals brings, so the crystal may be unstable against one.", "The hull is built from a list of measured and predicted phases of these elements, in the same method. Most of those were relaxed by a learned potential and then loosely by DFT, which in a few left the potential's cell as it was.", "In our tests the cohesive energies of 22 transition metals missed by 0.4 eV per atom on average, and a compound carries its elements' errors in proportion.", "A label such as Co1 counts that element's sites, in the structure's order.", "Our list of phases has no other structure of this formula, so none was compared.", "Without a U, r²SCAN can turn an insulating oxide or halide with moments into a metal.", "r²SCAN can give a metal moments that are too large, or that the real one lacks, and can choose the wrong order."], "caution": "Some of these results are doubtful; see the notes after them.", "values": {"formation_energy_eV_per_atom": -1.156, "energy_above_hull_meV_per_atom": 27, "cohesive_energy_eV_per_atom": 4.71, "band_gap_eV": 0.0, "states_at_fermi_level_per_eV_per_atom": 0.19, "unenhanced_sommerfeld_coefficient_mJ_per_K2_per_mol_of_atoms": 0.45, "density_g_per_cm3": 5.85, "volume_Å3_per_atom": 9.22, "magnetic_order": "antiferromagnetic", "kind_of_order_is_decided_in_this_method": true, "net_moment_μB_per_formula_unit": 0.0, "dimensions_of_bonding": 3, "is_polar": false, "nearest_neighbours_Å": {"Co–O": 1.82, "Ni–O": 1.88}, "neighbours": {"Ni": "5 O (1 at 1.88, 2 at 1.94 and 2 at 1.97 Å) [NiO₅ square pyramid]", "Co1": "6 O (2 at 1.85 and 4 at 1.89 Å) [CoO₆ octahedron, angles 85 to 95°]", "Co2": "6 O (2 at 1.82, 2 at 1.88 and 2 at 1.89 Å) [CoO₆ octahedron, angles 82 to 98°]", "O1": "3 Co (1 at 1.85 and 2 at 1.88 Å)", "O2": "2 Co at 1.82 Å and 1 Ni at 1.88 Å", "O3": "2 Co at 1.89 Å and 2 Ni at 1.94 and 1.97 Å"}, "shortest_distances_of_other_pairs_Å": {"Ni–Co": 2.64, "Co–Co": 2.76, "Ni–Ni": 2.92}, "lowest_mixture_of_other_formulas": [{"formula": "NiCoO3", "space_group": "R-3", "share_of_atoms": 0.769, "formation_energy_eV_per_atom": -1.202, "structure_is_from": "the Materials Project"}, {"formula": "CoO2", "space_group": "Pnnm", "share_of_atoms": 0.231, "formation_energy_eV_per_atom": -1.12, "structure_is_from": "our own calculations"}], "energy_above_that_mixture_meV_per_atom": 27}, "structure": {"cell": {"a": 9.077, "b": 5.565, "c": 4.782, "beta": 96.79}, "sites": [["Ni", "4i", 0.2858, 0, 0.9425], ["Co", "2a", 0, 0, 0], ["Co", "4h", 0, 0.2523, 0.5], ["O", "4i", 0.1052, 0, 0.3551], ["O", "4i", 0.3993, 0, 0.6381], ["O", "8j", 0.1227, 0.2293, 0.8478]], "relaxed_in": "r²SCAN", "before_relaxation": {"source": "a calculated one from the Alexandria database", "space_group": "C2/m", "cell": {"a": 9.483, "b": 5.663, "c": 4.839, "beta": 98.37}, "sites": [["Ni", "4i", 0.2875, 0, 0.9298], ["Co", "2a", 0, 0, 0], ["Co", "4h", 0, 0.2543, 0.5], ["O", "4i", 0.1008, 0, 0.3584], ["O", "4i", 0.4011, 0, 0.6244], ["O", "8j", 0.1174, 0.2279, 0.8563]]}}, "notes_on_the_results": {"notes": ["The states at the Fermi level are averaged over about 0.1 eV. Its bands overlap so little that this average may be what gives it most of them, so they and the Sommerfeld coefficient are only rough.", "Through its 5 O, Ni shares edges with 2 Ni and 1 Co, and corners with 8 Co. Through its 6 O, Co1 shares edges with 2 Ni and 4 Co, and corners with 4 Ni. Through its 6 O, Co2 shares edges with 4 Co, and corners with 6 Ni.", "The formation energy is relative to ferromagnetic fcc Ni, ferromagnetic fcc Co (lower in r²SCAN than its usual form) and O₂ molecules.", "The relaxed crystal is itself among the listed phases, one from Alexandria.", "It has no gap, as the valence and conduction bands overlap, by at least 0.04 eV."]}, "run_times": {"relaxation_and_ground_state": ["The learned potential PET-OMat, first guess at the structure, which DFT may not use (13 atoms): 9 s on 4 vCPUs (Intel Xeon).", "r²SCAN single point (13 atoms, 72 k-points, spin-polarised): 63 s on 4 vCPUs (Intel Xeon Platinum 8259CL).", "r²SCAN relaxation (13 atoms, 320 k-points, spin-polarised, 7 steps): 92 s on 4 vCPUs (Intel Xeon Platinum 8259CL).", "r²SCAN single point, 11 runs (13 atoms, light settings): from 12 s (160 k-points) to 41 s (126 k-points, spin-polarised) on 4 vCPUs (AMD EPYC), summing to 4.0 min.", "r²SCAN single point, 20 runs (spin-polarised): from 7 s (13 atoms, 192 k-points, light settings) to 49 s (26 atoms, 384 k-points) on 16 vCPUs (AMD EPYC), summing to 5.6 min.", "r²SCAN single point (13 atoms, 768 k-points, spin-polarised): 30 s on 16 vCPUs (Intel Xeon).", "r²SCAN relaxation, 3 runs (spin-polarised, 7 steps): from 27 s (13 atoms, 320 k-points) to 41 s (26 atoms, 160 k-points) on 16 vCPUs (AMD EPYC), summing to 97 s.", "r²SCAN single point with band energies, 3 runs (26 atoms, 384 k-points, spin-polarised): from 56 s (bands at 15 k-points) to 92 s (bands at 258 k-points) on 16 vCPUs (AMD EPYC), summing to 3.4 min.", "Together these used 3.4 vCPU-hours."]}}